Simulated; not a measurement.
{"series": "Ions by the loss of X from SeO2X2, in the gas", "what_changes": "the ligand X", "about": "These values are gathered from the members' own records, and the series may have further members that aren't given here. A pair of members is compared in the methods that have both. The methods disagree on it if two put it in opposite orders, each by more than any stated margin, and it's otherwise too close to tell if one is within that margin. Signs are counted likewise. A percentage is null where the mean size is within the margin. Agreement between methods doesn't show that they're right.", "quantities": [{"quantity": "the threshold at 0 K of dissociative attachment, with the electron on what is lost, in eV", "methods_and_checks": ["A threshold is the least energy that an electron has to bring for the parts at rest, with no barrier or resonance calculated, and a negative one means that the step gives out energy. Single points in PySCF, in a triple-zeta basis with diffuse functions (quadruple zeta for CCSD(T)), on ωB97X-D3(BJ) structures, with a shared spin–orbit shift and, unless the value is vertical, zero-point energy. A member may never have been made. Each ion has the lowest form that any start reached. Other isomers weren't searched for, and may lie lower. Thresholds of attachment aren't checked against measurements."], "members": [{"member": "e⁻ + SeO2F2 → SeO2F + F⁻ (X = F)", "ωB97M-V": 0.01, "PBE0-D3(BJ)": 0.01, "r²SCAN-D4": -0.04, "B2GP-PLYP-D3(BJ)": -0.04, "CCSD(T)": 0.17}, {"member": "e⁻ + SeO2Cl2 → SeO2Cl + Cl⁻ (X = Cl)", "ωB97M-V": -1.59, "PBE0-D3(BJ)": -1.53, "r²SCAN-D4": -1.64, "B2GP-PLYP-D3(BJ)": -1.57, "CCSD(T)": -1.47}, {"member": "e⁻ + SeO2Br2 → SeO2Br + Br⁻ (X = Br)", "ωB97M-V": -1.86, "PBE0-D3(BJ)": -1.77, "r²SCAN-D4": -1.88, "B2GP-PLYP-D3(BJ)": -1.79, "CCSD(T)": -1.78}, {"member": "e⁻ + SeO2(OH)2 → SeO2(OH) + OH⁻ (X = OH, hydroxo)", "ωB97M-V": 1.09, "PBE0-D3(BJ)": 1.1, "r²SCAN-D4": 0.95, "B2GP-PLYP-D3(BJ)": 1.04, "CCSD(T)": 1.16}], "agreement": {"margin": 0.05, "all methods": {"on_each_member's_sign": {"agree": 3, "disagree": 0, "too_close_to_tell": 1}, "on_each_pair's_order": {"agree": 6, "disagree": 0}}, "PBE0-D3(BJ) against ωB97M-V": {"on_each_member's_sign": {"agree": 3, "disagree": 0, "too_close_to_tell": 1}, "on_each_pair's_order": {"agree": 6, "disagree": 0}, "mean_difference": 0.04, "mean_absolute_difference_as_percent_of_the_mean_size": 3.5, "mean_absolute_difference_in_changes_between_members_as_percent_of_their_mean_size": 3.1}, "r²SCAN-D4 against ωB97M-V": {"on_each_member's_sign": {"agree": 3, "disagree": 0, "too_close_to_tell": 1}, "on_each_pair's_order": {"agree": 6, "disagree": 0}, "mean_difference": -0.065, "mean_absolute_difference_as_percent_of_the_mean_size": 5.7, "mean_absolute_difference_in_changes_between_members_as_percent_of_their_mean_size": 3.4}, "B2GP-PLYP-D3(BJ) against ωB97M-V": {"on_each_member's_sign": {"agree": 3, "disagree": 0, "too_close_to_tell": 1}, "on_each_pair's_order": {"agree": 6, "disagree": 0}, "mean_difference": -0.0025, "mean_absolute_difference_as_percent_of_the_mean_size": 4.2, "mean_absolute_difference_in_changes_between_members_as_percent_of_their_mean_size": 4.1}, "CCSD(T) against ωB97M-V": {"on_each_member's_sign": {"agree": 3, "disagree": 0, "too_close_to_tell": 1}, "on_each_pair's_order": {"agree": 6, "disagree": 0}, "mean_difference": 0.108, "mean_absolute_difference_as_percent_of_the_mean_size": 9.5, "mean_absolute_difference_in_changes_between_members_as_percent_of_their_mean_size": 3.0}}}, {"quantity": "the threshold at 0 K of dissociative ionisation, in eV", "methods_and_checks": ["A threshold is the least energy that an electron has to bring for the parts at rest, with no barrier or resonance calculated, and a negative one means that the step gives out energy. Single points in PySCF, in a triple-zeta basis with diffuse functions (quadruple zeta for CCSD(T)), on ωB97X-D3(BJ) structures, with a shared spin–orbit shift and, unless the value is vertical, zero-point energy. A member may never have been made. Each ion has the lowest form that any start reached. Other isomers weren't searched for, and may lie lower. The check that follows covers only the members that are marked as within it. On 16 measured thresholds of dissociative ionisation (of halomethanes, three hydrides and three carbonyls), ωB97M-V is off by a mean of 0.25 eV (2.1%), which passes the limit of 3% that was set beforehand, as do its trends."], "members": [{"member": "e⁻ + SeO2F2 → SeO2F⁺ (rearranged) + F + 2 e⁻ (X = F)", "note": "SeO2F⁺ has 1 new O–O contact at a bonding distance (1.51 Å). So this value isn't comparable with an intact ion's.", "ωB97M-V": 14.01, "PBE0-D3(BJ)": 14.07, "r²SCAN-D4": 14.18, "B2GP-PLYP-D3(BJ)": 14.16, "CCSD(T)": 14.27}, {"member": "e⁻ + SeO2Cl2 → SeO2Cl⁺ (rearranged) + Cl + 2 e⁻ (X = Cl)", "note": "SeO2Cl⁺ has 1 new O–Cl contact at a bonding distance (1.69 Å). So this value isn't comparable with an intact ion's.", "ωB97M-V": 11.56, "PBE0-D3(BJ)": 11.84, "r²SCAN-D4": 11.83, "B2GP-PLYP-D3(BJ)": 11.56, "CCSD(T)": 11.67}, {"member": "e⁻ + SeO2Br2 → SeO2Br⁺ (rearranged) + Br + 2 e⁻ (X = Br)", "note": "SeO2Br⁺ has 1 new O–Br contact at a bonding distance (1.83 Å). So this value isn't comparable with an intact ion's.", "ωB97M-V": 10.29, "PBE0-D3(BJ)": 10.71, "r²SCAN-D4": 10.72, "B2GP-PLYP-D3(BJ)": 10.4, "CCSD(T)": 10.44}, {"member": "e⁻ + SeO2(OH)2 → SeO2(OH)⁺ + OH + 2 e⁻ (X = OH, hydroxo)", "ωB97M-V": 13.22, "PBE0-D3(BJ)": 13.12, "r²SCAN-D4": 12.94, "B2GP-PLYP-D3(BJ)": 12.99, "CCSD(T)": 13.15}], "agreement": {"margin": 0.05, "all methods": {"on_each_member's_sign": {"agree": 4, "disagree": 0}, "on_each_pair's_order": {"agree": 6, "disagree": 0}}, "PBE0-D3(BJ) against ωB97M-V": {"on_each_member's_sign": {"agree": 4, "disagree": 0}, "on_each_pair's_order": {"agree": 6, "disagree": 0}, "mean_difference": 0.165, "mean_absolute_difference_as_percent_of_the_mean_size": 1.8, "mean_absolute_difference_in_changes_between_members_as_percent_of_their_mean_size": 13.9}, "r²SCAN-D4 against ωB97M-V": {"on_each_member's_sign": {"agree": 4, "disagree": 0}, "on_each_pair's_order": {"agree": 6, "disagree": 0}, "mean_difference": 0.147, "mean_absolute_difference_as_percent_of_the_mean_size": 2.3, "mean_absolute_difference_in_changes_between_members_as_percent_of_their_mean_size": 17.4}, "B2GP-PLYP-D3(BJ) against ωB97M-V": {"on_each_member's_sign": {"agree": 4, "disagree": 0}, "on_each_pair's_order": {"agree": 6, "disagree": 0}, "mean_difference": 0.0075, "mean_absolute_difference_as_percent_of_the_mean_size": 1.0, "mean_absolute_difference_in_changes_between_members_as_percent_of_their_mean_size": 9.8}, "CCSD(T) against ωB97M-V": {"on_each_member's_sign": {"agree": 4, "disagree": 0}, "on_each_pair's_order": {"agree": 6, "disagree": 0}, "mean_difference": 0.112, "mean_absolute_difference_as_percent_of_the_mean_size": 1.2, "mean_absolute_difference_in_changes_between_members_as_percent_of_their_mean_size": 8.0}}}, {"quantity": "the threshold at 0 K of dissociative attachment, with the electron on what remains, in eV", "methods_and_checks": ["A threshold is the least energy that an electron has to bring for the parts at rest, with no barrier or resonance calculated, and a negative one means that the step gives out energy. Single points in PySCF, in a triple-zeta basis with diffuse functions (quadruple zeta for CCSD(T)), on ωB97X-D3(BJ) structures, with a shared spin–orbit shift and, unless the value is vertical, zero-point energy. A member may never have been made. Each ion has the lowest form that any start reached. Other isomers weren't searched for, and may lie lower. Thresholds of attachment aren't checked against measurements."], "members": [{"member": "e⁻ + SeO2F2 → SeO2F⁻ + F (X = F)", "ωB97M-V": -1.06, "PBE0-D3(BJ)": -0.99, "r²SCAN-D4": -0.87, "B2GP-PLYP-D3(BJ)": -1.1, "CCSD(T)": -0.91}, {"member": "e⁻ + SeO2Cl2 → SeO2Cl⁻ + Cl (X = Cl)", "ωB97M-V": -2.53, "PBE0-D3(BJ)": -2.35, "r²SCAN-D4": -2.36, "B2GP-PLYP-D3(BJ)": -2.6, "CCSD(T)": -2.49}, {"member": "e⁻ + SeO2Br2 → SeO2Br⁻ + Br (X = Br)", "ωB97M-V": -3.13, "PBE0-D3(BJ)": -2.84, "r²SCAN-D4": -2.83, "B2GP-PLYP-D3(BJ)": -3.06, "CCSD(T)": -3.03}, {"member": "e⁻ + SeO2(OH)2 → SeO2(OH)⁻ + OH (X = OH, hydroxo)", "ωB97M-V": -1.14, "PBE0-D3(BJ)": -1.05, "r²SCAN-D4": -1.07, "B2GP-PLYP-D3(BJ)": -1.16, "CCSD(T)": -1.02}], "agreement": {"margin": 0.05, "all methods": {"on_each_member's_sign": {"agree": 4, "disagree": 0}, "on_each_pair's_order": {"agree": 6, "disagree": 0}}, "PBE0-D3(BJ) against ωB97M-V": {"on_each_member's_sign": {"agree": 4, "disagree": 0}, "on_each_pair's_order": {"agree": 6, "disagree": 0}, "mean_difference": 0.157, "mean_absolute_difference_as_percent_of_the_mean_size": 8.0, "mean_absolute_difference_in_changes_between_members_as_percent_of_their_mean_size": 9.9}, "r²SCAN-D4 against ωB97M-V": {"on_each_member's_sign": {"agree": 4, "disagree": 0}, "on_each_pair's_order": {"agree": 6, "disagree": 0}, "mean_difference": 0.182, "mean_absolute_difference_as_percent_of_the_mean_size": 9.3, "mean_absolute_difference_in_changes_between_members_as_percent_of_their_mean_size": 9.3}, "B2GP-PLYP-D3(BJ) against ωB97M-V": {"on_each_member's_sign": {"agree": 4, "disagree": 0}, "on_each_pair's_order": {"agree": 6, "disagree": 0}, "mean_difference": -0.015, "mean_absolute_difference_as_percent_of_the_mean_size": 2.5, "mean_absolute_difference_in_changes_between_members_as_percent_of_their_mean_size": 5.8}, "CCSD(T) against ωB97M-V": {"on_each_member's_sign": {"agree": 4, "disagree": 0}, "on_each_pair's_order": {"agree": 6, "disagree": 0}, "mean_difference": 0.102, "mean_absolute_difference_as_percent_of_the_mean_size": 5.2, "mean_absolute_difference_in_changes_between_members_as_percent_of_their_mean_size": 4.6}}}]}